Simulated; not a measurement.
{"material": "amorphous Si₉₅N₅ at 2.297 g/cm³", "nominal_atomic_percent": {"N": 5.0, "Si": 95.0}, "how_its_cells_were_made": "Learned potentials (NEPs) cooled 6 melts of about 99 atoms (starting temperature 1900 to 2200 K) at 3.3 to 240 K/ps, at the stated density. Of several coolings of each, the amorphous one of lowest energy was annealed by the learned potential PET-MAD. The amorphous ones were 4 from NEP89 and 2 from the NEP fitted to PBEsol. VASP, in r²SCAN+rVV10 without spin, then relaxed each glass's atoms at 0 K. Springs hindered gas molecules from forming while it was hot. The density is an input. So fast a quench leaves far more dangling bonds than a real film has, and the composition may really crystallise or unmix.", "cell": "Number 2 of 6. One cell's values scatter about the glass's.", "atoms_in_the_cell": {"N": 6, "Si": 95}, "structure": {"method": "A learned potential's quench, last relaxed in r²SCAN+rVV10 by our DFT code.", "cubic_cell_side_angstrom": 12.577, "positions_angstrom": {"N": [[9.77, 5.52, 11.63], [7.78, 7.17, 10.35], [12.06, 6.05, 10.14], [2.88, 11.12, 5.95], [0.56, 0.53, 11.94], [5.18, 0.25, 12.27]], "Si": [[11.3, 7.96, 2.57], [7.1, 3.24, 0.16], [9.64, 6.85, 6.08], [6.86, 1.15, 6.54], [7.75, 9.18, 1.95], [7.78, 1.5, 3.32], [4.36, 8.08, 9.68], [3.48, 9.86, 2.73], [10.83, 3.13, 2.1], [5.31, 1.91, 11.69], [11.52, 5.72, 11.77], [3.52, 7.45, 0.15], [0.76, 7.21, 9.67], [0.17, 11.71, 0.4], [5.79, 11.58, 9.23], [9.93, 9.59, 1.51], [11.08, 12.26, 3.67], [10.12, 9.2, 11.77], [5.82, 4.59, 1.69], [0.31, 9.52, 9.74], [6.52, 12.25, 0.63], [5.6, 6.4, 0.23], [7.7, 8.34, 9.0], [3.74, 4.09, 2.82], [0.46, 0.99, 6.9], [0.61, 4.92, 4.29], [7.68, 7.01, 1.18], [6.33, 7.22, 7.22], [12.4, 9.55, 11.97], [9.66, 4.49, 3.63], [9.83, 4.9, 7.5], [2.22, 0.83, 11.42], [2.86, 5.72, 4.57], [4.14, 9.69, 0.52], [8.29, 10.31, 6.0], [7.74, 1.81, 8.57], [7.57, 5.51, 3.09], [12.28, 2.05, 11.59], [8.75, 1.51, 5.35], [11.47, 9.91, 7.9], [3.0, 5.94, 6.91], [1.75, 11.43, 2.17], [0.32, 10.91, 3.93], [3.83, 11.74, 11.94], [2.74, 6.7, 10.7], [12.37, 2.9, 5.48], [2.7, 4.33, 10.36], [8.91, 7.07, 11.67], [4.08, 1.87, 3.55], [9.63, 0.43, 9.24], [12.48, 7.49, 0.58], [6.45, 9.97, 0.17], [3.21, 2.87, 12.13], [9.45, 8.81, 7.45], [4.52, 11.69, 5.78], [0.71, 3.14, 9.67], [1.88, 1.08, 8.83], [6.48, 11.44, 7.03], [5.31, 10.78, 3.85], [11.13, 12.27, 7.5], [1.6, 12.17, 5.36], [3.93, 4.28, 8.33], [1.96, 0.85, 3.37], [7.13, 9.27, 4.2], [10.59, 11.81, 1.46], [3.91, 1.99, 7.97], [9.2, 11.2, 10.81], [1.87, 6.76, 1.57], [8.78, 2.18, 1.44], [6.06, 5.24, 8.58], [9.8, 12.07, 5.59], [5.89, 0.29, 2.83], [10.07, 3.4, 5.69], [7.42, 7.01, 5.05], [0.36, 8.62, 6.5], [2.44, 9.76, 6.96], [11.95, 4.99, 8.68], [4.1, 7.99, 7.36], [12.25, 1.72, 3.49], [8.85, 4.06, 11.16], [8.11, 4.1, 8.9], [1.99, 10.94, 8.95], [11.06, 6.25, 4.18], [8.89, 0.17, 0.07], [5.65, 1.33, 9.46], [1.5, 4.49, 2.04], [9.99, 1.86, 11.13], [12.36, 3.87, 0.49], [0.29, 8.66, 4.19], [0.8, 6.48, 7.45], [7.17, 10.22, 10.44], [4.64, 1.44, 5.81], [6.1, 6.6, 10.5], [2.4, 7.86, 3.56], [3.96, 10.43, 9.98]]}}, "density": {"method": "It's an input.", "g_per_cm3": 2.3}, "pressure": {"method": "The static pressure at that density, in r²SCAN+rVV10 by our DFT code.", "known_error": "It was within 1.5 GPa of VASP's in 19 films. It depends on the quench, and isn't a prediction of a deposited film's stress.", "gpa": -0.8}, "thermal_conductivity": {"method": "Calculated by the harmonic theory of Allen and Feldman, in r²SCAN+rVV10 without spin, by our plane-wave PAW DFT code. That relaxed the cell's atoms again at its volume, to 0.003 eV/Å, and found its force constants by perturbation theory, at 500 eV and the k-point (¼, ¼, ¼). They were interpolated to 4×4×4 wavevectors. The long-ranged forces of the Born charges are left out in this cell, where the filled and empty levels at that k-point, which may be a defect's, lie within 0.5 eV, and the levels there are smeared by 0.05 eV. A mode's diffusivity sums its couplings to the others by the heat flux, and we gave that sum's delta function a Gaussian's standard deviation of 1.1 meV, which is four spacings of the lower half of the modes. The modes have Bose–Einstein statistics, and the structure is frozen at every temperature. Anharmonicity, the long free paths of sound waves, any electrons' heat and a film's interfaces are left out.", "known_error": "It failed its check, and can read far too low. For 17 films of silicon nitride, silicon and carbon at room temperature, it gave a median 0.7 of the measured value, and 0.4 to 1.0 for eight in ten. It told them apart no better than one constant does. Hydrogenated silicon came out at a third of the measured value, and a bulk diamond-like carbon at under a tenth. Three carbon films read 0.8 to 1.5 at room temperature, and 0.4 to 0.9 at 100 K.", "cautions": ["Some of these results are doubtful; see the notes after them."], "at_300_k_w_per_m_k": 0.793, "along_x_y_and_z_at_300_k_w_per_m_k": [0.823, 0.809, 0.746], "by_temperature_w_per_m_k": {"100 K": 0.472, "150 K": 0.625, "200 K": 0.711, "250 K": 0.761, "300 K": 0.793, "400 K": 0.827, "500 K": 0.845, "600 K": 0.854}, "notes_on_the_results": {"cautions": ["In this cell, halving or doubling the Gaussian changes the value at 300 K by 14%.", "In this cell, halving or doubling the Gaussian changes the value at 100 K by 20%."]}}, "run_times": ["r²SCAN+rVV10 relaxation, perturbation theory and Allen–Feldman sums in our DFT code (101 atoms): 1,872 s on 16 vCPUs (AMD EPYC)."]}